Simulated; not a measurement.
{"subject": "Diffusion of C in place of Si, with one Si vacancy, along the coincidence interface of tetragonal MoSi2(110) with N-terminated TiN(111)", "series": ["Vacancies, alone or with a guest, diffusing along the coincidence interface of tetragonal MoSi2(110) with N-terminated TiN(111), in which the moving element changes", "Diffusion of C in place of Si, with one Si vacancy, along interfaces of MoSi2 (C11b), in which the liner or cap changes"], "method": "Plane-wave PAW r²SCAN, at a cutoff of 510 eV, with no spin–orbit coupling, zero-point energy, tunnelling or entropy. The periodic cell has 141 sites and one defect, 9.0 Å from its images. Its size is fixed, as are the atoms at its second interface, 14.2 Å away through the MoSi2 and 9.4 Å on the other side. The perfect crystal's cell has 81 sites, and meshes that are about as dense. The perfect crystal's lowest form was also relaxed in r²SCAN in a cell of 432 sites. That changes its lowest energy by -0.60 eV in r²SCAN, -0.50 eV in PBEsol and -0.49 eV in RPBE, and the segregation energies count from there. The perfect crystal's barriers are still the smaller cell's. A learned potential proposed the defect's forms and the hops between them, some of several atoms at once, from 4.5 Å into the MoSi2, where heights are negative, to 1.0 Å beyond the interface. The guest wasn't tried on the sites of the TiN or inside that, where it may lie lower. An optimiser of ours then relaxed on r²SCAN's forces the forms that might be lowest, and the forms and saddles of the lowest routes, aiming at 0.03 eV/Å, on 6 k-points and with a Gaussian smearing of 0.25 eV. Those runs had no spin. For some lesser hop it found only a path that stays under the route's top, and no saddle. Hops in which atoms pass from site to site in a ring round the cell, or that take an antisite about half its width from the rest of the defect, were left out. Each relaxed hop was traced from end to end, in steps that move no atom by more than about 1 Å, so a short one may have no points but its ends and its top. No frequencies were calculated. Each energy is a single point on 35 k-points, with a search for lower electronic states, extrapolated from a smearing of 0.15 eV. There the program solves a few k-points and interpolates to the rest, and the search's trials take a coarser mesh. The other methods are such single points on r²SCAN's deciding structures, on 35 k-points, scaled to their own volume of MoSi2: PBEsol (480 eV, lengths × 0.9978) and RPBE (480 eV, lengths × 1.0101). Lengths, charges and moments are r²SCAN's. A route is a chain of hops that carries C on without end, at least partly along the named direction, and its migration barrier is its highest point over that defect's lowest form. A guest and its vacancy or extra atom travel together, within about half the cell's width, so routes on which they part are left out. Of the host's atoms only Si was sent from site to site, so forms and routes with antisites weren't sought, though any that turned up count. They could raise or lower the barrier. Each migration barrier counts from the lowest state in its own cell, so where the interface binds the mover it can have a higher one than the crystal and still carry more.", "known_errors": "In random cases without a gap, a second search, twice as hard and on another potential, changed the easiest direction's value by 0.03 eV on average (2% of the mean value), and by over 0.1 eV in 4 of 32, and the other direction's by 0.02 eV on average (1% of the mean value), and by over 0.1 eV in 3 of 32. In tests, mostly of metals' grain boundaries, a new search in a cell of about twice the area changed the easiest direction's value by 0.15 eV on average (8% of the mean value), and by over 0.1 eV in 7 of 12, and the other direction's by 0.13 eV on average (6% of the mean value), and by over 0.1 eV in 3 of 11. One ordered boundary or interface at 0 K isn't a real one, which is more disordered and has many routes. In MoSi2 and WSi2 a defect's energy can converge slowly with the cell's size. So a weak binding's sign may differ at a lower coverage. ", "lab_check": "This sort missed its lab check, of activation energies along wires' interfaces. Differences between liners or caps were off by 0.39 eV, or 128% of their measured size. Real liners and caps are often amorphous, and ours are crystals.", "clean_interface": {"method": "r²SCAN", "surface_cells_of_wire_and_partner": [4, 9], "angle_between_their_shortest_lattice_vectors_deg": 0.1, "wire_strain_percent": 0, "partner_principal_strains_percent": [0.9, 0.6], "wire_thickness_A": 14.2, "partner_thickness_A": 9.4, "wire_atoms_in_a_full_layer": 12, "wire_atoms_added_at_the_interface": 6, "wires_outer_layers": [{"atoms": 6, "spacing_from_the_partners_first_layer_A": 0.97}, {"atoms": 12, "spacing_from_the_partners_first_layer_A": 3.25}], "pairs_across_the_interface": {"Mo-N": {"shortest_A": 2.11, "within_2.7_A": {"pairs_per_nm2": 8.5, "mean_A": 2.15}}, "Mo-Ti": {"shortest_A": 2.66, "within_3.77_A": {"pairs_per_nm2": 8.5, "mean_A": 2.81}}, "Si-N": {"shortest_A": 1.81, "within_2.18_A": {"pairs_per_nm2": 16.9, "mean_A": 1.86}}, "Si-Ti": {"shortest_A": 2.41, "within_3.25_A": {"pairs_per_nm2": 14.1, "mean_A": 2.8}}}, "work_of_separation_J_m2": 3.15, "parted_face": "The faces keep the interface's own arrangement or number of atoms, so they aren't both perfect.", "work_of_adhesion_against_a_perfect_face_J_m2": 2.27, "work_of_parting_one_layer_within_the_wire_J_m2": 4.23, "found_by": "learned potentials' searches over translations and the number of the wire's formula units, with the lowest forms relaxed in r²SCAN. The orientation and termination were chosen, and the interface was kept sharp."}, "in_the_perfect_crystal": [{"defect": "C in place of Si, with one Si vacancy", "searched": {"PET-MAD": {"starts": 42, "forms": 17, "paths": 133}, "r²SCAN": {"forms": 3, "paths": 2, "further_tops_looked_at": 16}}, "forms": [{"form": "A", "C": {"neighbours_A": {"Mo": [2.2, 2.2, 2.21, 2.21]}, "next_atom_beyond_those_A": 3.36, "Voronoi_volume_A3": 15.2, "from_the_nearest_Si_site_A": 1.29, "Bader_charge_e": -1.05}, "emptiest_Si_site_before_it_was_emptied": {"neighbours_A": {"Si": [2.58, 2.63, 2.63, 2.63, 2.63, 3.2, 3.2, 3.2, 3.2], "Mo": [2.6, 2.6, 2.6, 2.6, 2.62]}, "next_atom_beyond_those_A": 4.11, "Voronoi_volume_A3": 13.4}, "nearest_atom_to_that_site_now_A": 1.29, "C_to_that_A": 1.29, "over_the_lowest_form_eV": {"r²SCAN": 0.0}}, {"form": "B", "C": {"neighbours_A": {"Si": [1.86, 1.86]}, "next_atom_beyond_those_A": 2.42, "Voronoi_volume_A3": 14.1, "from_the_nearest_Si_site_A": 1.7, "Bader_charge_e": -2.08}, "emptiest_Si_site_before_it_was_emptied": {"neighbours_A": {"Si": [2.58, 2.63, 2.63, 2.63, 2.63, 3.2, 3.2, 3.2, 3.2], "Mo": [2.6, 2.6, 2.6, 2.6, 2.62]}, "next_atom_beyond_those_A": 4.11, "Voronoi_volume_A3": 13.4}, "nearest_atom_to_that_site_now_A": 1.7, "C_to_that_A": 1.7, "over_the_lowest_form_eV": {"r²SCAN": 0.08}}, {"form": "C", "C": {"neighbours_A": {"Si": [1.91, 1.91]}, "next_atom_beyond_those_A": 2.46, "Voronoi_volume_A3": 14.5, "from_the_nearest_Si_site_A": 1.68, "Bader_charge_e": -2.0}, "emptiest_Si_site_before_it_was_emptied": {"neighbours_A": {"Si": [2.58, 2.63, 2.63, 2.63, 2.63, 3.2, 3.2, 3.2, 3.2], "Mo": [2.6, 2.6, 2.6, 2.6, 2.62]}, "next_atom_beyond_those_A": 4.11, "Voronoi_volume_A3": 13.4}, "nearest_atom_to_that_site_now_A": 1.68, "C_to_that_A": 1.68, "over_the_lowest_form_eV": {"r²SCAN": 0.16}}], "main_hops": [{"hop": 1, "between_forms": ["C", "C"], "atoms_that_move_A": [["C", 2.09]], "C_at_the_top": {"neighbours_A": {"Mo": [2.11, 2.11], "Si": [2.58, 2.58, 2.58, 2.58]}, "next_atom_beyond_those_A": 3.26, "Voronoi_volume_A3": 15.4, "Bader_charge_e": -0.82}, "top_over_its_two_ends_eV": {"r²SCAN": [0.64, 0.64]}, "top_over_the_lowest_form_eV": {"r²SCAN": 0.8}}, {"hop": 2, "between_forms": ["C", "B"], "atoms_that_move_A": [["Si", 2.72]], "Si_at_the_top": {"neighbours_A": {"C": [1.88]}, "next_atom_beyond_those_A": 2.28, "Voronoi_volume_A3": 13.5, "Bader_charge_e": 0.5}, "top_over_its_two_ends_eV": {"r²SCAN": [1.1, 1.18]}, "top_over_the_lowest_form_eV": {"r²SCAN": 1.26}}], "lowest_route_in_any_direction": {"hops_in_a_repeat": 6, "repeat_A": 4.53, "highest_hop": 2, "migration_barrier_eV": {"r²SCAN": 1.26, "PBEsol": 1.55, "RPBE": 1.37}}}], "at_the_interface": [{"defect": "C in place of Si, with one Si vacancy", "searched": {"PET-MAD": {"starts": 233, "forms": 318, "paths": 581}, "r²SCAN": {"forms": 35, "paths": 22, "further_tops_looked_at": 19}}, "forms": [{"form": "A", "C": {"height_A": -1.33, "neighbours_A": {"Si": [1.81], "Mo": [1.93, 2.19, 2.36]}, "next_atom_beyond_those_A": 2.92, "Voronoi_volume_A3": 13.5, "from_the_nearest_Si_site_A": 1.26, "Bader_charge_e": -1.69}, "emptiest_Si_site_before_it_was_emptied": {"height_A": 0.32, "neighbours_A": {"N": [1.83, 1.83, 1.84]}, "next_atom_beyond_those_A": 2.43, "Voronoi_volume_A3": 11.6}, "nearest_atom_to_that_site_now_A": 1.96, "C_to_that_A": 2.85, "over_the_lowest_form_eV": {"r²SCAN": 0.0}}, {"form": "B", "C": {"height_A": -1.28, "neighbours_A": {"Si": [1.89, 1.89, 2.35], "Mo": [2.19, 2.41]}, "next_atom_beyond_those_A": 2.82, "Voronoi_volume_A3": 12.3, "from_the_nearest_Si_site_A": 1.19, "Bader_charge_e": -2.0, "moment_muB": 0.0}, "emptiest_Si_site_before_it_was_emptied": {"height_A": 0.32, "neighbours_A": {"N": [1.83, 1.83, 1.84]}, "next_atom_beyond_those_A": 2.43, "Voronoi_volume_A3": 11.6}, "nearest_atom_to_that_site_now_A": 1.86, "C_to_that_A": 2.08, "host_atoms_well_off_their_sites": 1, "over_the_lowest_form_eV": {"r²SCAN": 1.11}}, {"form": "C", "C": {"height_A": -1.07, "neighbours_A": {"Si": [1.88, 1.91], "Mo": [2.02, 2.23]}, "next_atom_beyond_those_A": 2.59, "Voronoi_volume_A3": 11.5, "from_the_nearest_Si_site_A": 1.48, "Bader_charge_e": -1.97}, "emptiest_Si_site_before_it_was_emptied": {"height_A": 0.32, "neighbours_A": {"N": [1.83, 1.83, 1.84]}, "next_atom_beyond_those_A": 2.43, "Voronoi_volume_A3": 11.6}, "nearest_atom_to_that_site_now_A": 1.94, "C_to_that_A": 2.63, "over_the_lowest_form_eV": {"r²SCAN": 1.16}}], "main_hops": [{"hop": 1, "between_forms": ["one that isn't listed", "one that isn't listed"], "atoms_that_move_A": [["C", 1.84]], "C_at_the_top": {"height_A": -0.63, "neighbours_A": {"N": [1.87], "Mo": [2.02, 2.06], "Si": [2.32]}, "next_atom_beyond_those_A": 2.85, "Voronoi_volume_A3": 14.4, "Bader_charge_e": -0.76}, "top_over_the_lowest_form_eV": {"r²SCAN": 2.68}}, {"hop": 2, "between_forms": ["C", "B"], "atoms_that_move_A": [["C", 3.42], ["Si", 1.45]], "C_at_the_top": {"height_A": -1.01, "neighbours_A": {"Si": [1.81], "Mo": [1.85]}, "next_atom_beyond_those_A": 2.57, "Voronoi_volume_A3": 15.4, "Bader_charge_e": -1.35}, "top_over_its_two_ends_eV": {"r²SCAN": [1.56, 1.62]}, "top_over_the_lowest_form_eV": {"r²SCAN": 2.72}}], "lowest_route_along_[-111]": {"hops_in_a_repeat": 32, "repeat_A": {"[-111]": 4.54, "the normal to [-111]": 7.84}, "highest_hop": 2, "migration_barrier_eV": {"r²SCAN": 2.72, "PBEsol": 2.46, "RPBE": 2.33}}, "lowest_route_along_the_normal_to_[-111]": {"hops_in_a_repeat": 32, "repeat_A": {"[-111]": 4.54, "the normal to [-111]": 7.84}, "highest_hop": 2, "migration_barrier_eV": {"r²SCAN": 2.72, "PBEsol": 2.46, "RPBE": 2.33}}}], "result": {"in the perfect crystal": {"migration_barrier_eV": {"r²SCAN": 1.26, "PBEsol": 1.55, "RPBE": 1.37}}, "along [-111]": {"migration_barrier_eV": {"r²SCAN": 2.72, "PBEsol": 2.46, "RPBE": 2.33}}, "along the normal to [-111]": {"migration_barrier_eV": {"r²SCAN": 2.72, "PBEsol": 2.46, "RPBE": 2.33}}, "segregation_energy_eV_negative_if_bound": {"r²SCAN": -2.27, "PBEsol": -1.57, "RPBE": -2.01}, "easiest_top_over_the_lowest_state_in_the_perfect_crystal_eV": {"r²SCAN": 0.45, "PBEsol": 0.89, "RPBE": 0.32}, "easiest_direction_less_the_perfect_crystal_eV": {"r²SCAN": 1.46, "PBEsol": 0.91, "RPBE": 0.96}, "agreement": "The methods agree on the sign. In r²SCAN, PBEsol and RPBE the migration barrier is higher along the interface. They span 0.55 eV, or 38% of the largest.", "with_the_segregation_energy_counted": {"about": "That difference plus the segregation energy is the change in the activation energy of the flux that this defect carries, while it's dilute and in equilibrium with the perfect crystal. A strongly bound one soon fills its sites, and then gains less. Another defect may carry more.", "easiest_direction_less_the_perfect_crystal_eV": {"r²SCAN": -0.81, "PBEsol": -0.66, "RPBE": -1.04}, "agreement": "The methods agree on the sign. In r²SCAN, PBEsol and RPBE that flux has a lower activation energy along the interface. They span 0.38 eV, or 37% of the largest."}, "log10_rates": {"about": "The common logarithm of (kT/h) exp(−E/kT), per second, with that migration barrier as E. The prefactor is assumed, and entropies and correlation are left out, so it may be off by a few powers of ten. It's for a defect that is already there.", "at_100_C": {"easiest direction": {"r²SCAN": -23.8, "PBEsol": -20.3, "RPBE": -18.6, "spread": 5.2}, "perfect crystal": {"r²SCAN": -4.1, "PBEsol": -8.0, "RPBE": -5.6, "spread": 3.9}}, "at_400_C": {"easiest direction": {"r²SCAN": -7.2, "PBEsol": -5.3, "RPBE": -4.3, "spread": 2.9}, "perfect crystal": {"r²SCAN": 3.7, "PBEsol": 1.5, "RPBE": 2.9, "spread": 2.2}}}}, "structures": {"of": "C in place of Si, with one Si vacancy, at the interface, relaxed in r²SCAN", "cell_A": [[9.0347, 0.0, 0.0], [4.4959, 7.8367, 0.0], [1.022, 0.5919, 23.6454]], "interface_at_z_A": 11.82, "symbols": "Mo Mo Mo Mo Ti Ti Ti Ti Ti Ti Ti Ti Ti N N N N N N N N N Si Si Si Si Si Si Si Si Mo Mo Mo Mo Mo Mo Mo Mo Mo Mo Mo Mo Mo Mo Mo Mo Mo Mo Mo Mo N N N N N N N N N Ti Ti Ti Ti Ti Ti Ti Ti Ti N N N N N N N N N Ti Ti Ti Ti Ti Ti Ti Ti Ti N N N N N N N N N Mo Mo Si Si Si Si Si Si Si Si Si Si Si Si Si Si Si Si Si Si Si Si Si Si Si Si Si Si Si Si Si Si Si Si Si Si Si Si Si Si Si Si Si Si C", "lowest_form_A": [[4.51, 1.83, 22.25], [9.05, 1.76, 21.85], [6.72, 5.64, 22.26], [11.35, 5.63, 22.25], [7.48, 6.09, 19.26], [4.51, 0.9, 19.25], [5.97, 3.5, 19.18], [10.53, 6.09, 19.25], [7.52, 0.87, 19.2], [9.01, 3.48, 19.15], [4.49, 6.07, 19.18], [1.48, 0.88, 19.15], [2.99, 3.49, 19.2], [9.01, 5.1, 20.23], [10.59, 7.89, 20.31], [7.52, 2.63, 20.37], [12.02, 5.24, 20.22], [13.54, 7.84, 20.37], [10.52, 2.62, 20.31], [6.03, 5.24, 20.21], [7.39, 7.9, 20.23], [4.51, 2.61, 20.22], [6.8, 3.04, 22.03], [4.54, 4.38, 22.4], [11.23, 3.02, 22.0], [9.05, 4.55, 21.96], [8.98, 6.95, 22.47], [6.93, 8.21, 21.96], [13.53, 7.01, 22.03], [11.17, 8.22, 22.04], [9.12, 7.06, 0.82], [4.57, 7.06, 0.75], [6.86, 3.12, 0.75], [2.32, 3.12, 0.82], [10.22, 5.11, 3.05], [5.7, 5.11, 3.05], [7.97, 1.18, 3.03], [3.45, 1.18, 3.05], [2.29, 3.16, 5.3], [6.83, 3.16, 5.28], [4.55, 7.08, 5.31], [9.07, 7.07, 5.3], [3.45, 1.22, 7.5], [7.94, 1.22, 7.6], [5.65, 5.11, 7.54], [10.16, 5.13, 7.57], [8.96, 7.2, 9.76], [4.44, 6.98, 9.82], [6.74, 3.24, 9.81], [2.27, 3.08, 9.83], [4.68, 2.68, 13.14], [5.85, 5.13, 12.98], [7.64, 7.76, 13.1], [7.41, 2.69, 13.11], [9.06, 5.32, 13.05], [10.41, 7.74, 13.23], [10.62, 2.54, 12.99], [12.19, 5.32, 13.14], [13.63, 7.67, 13.16], [3.06, 1.77, 14.09], [4.49, 4.32, 14.38], [6.12, 6.98, 14.29], [6.05, 1.67, 14.22], [7.64, 4.39, 14.28], [9.05, 6.95, 14.58], [9.02, 1.68, 14.16], [10.63, 4.35, 14.04], [11.96, 6.99, 14.27], [4.53, 0.9, 15.54], [6.04, 3.49, 15.53], [7.51, 6.07, 15.56], [7.54, 0.86, 15.49], [9.06, 3.47, 15.45], [10.58, 6.05, 15.53], [1.54, 0.86, 15.45], [3.01, 3.46, 15.46], [4.54, 6.08, 15.54], [7.52, 7.82, 16.75], [4.53, 2.58, 16.73], [6.07, 5.23, 16.73], [10.56, 7.85, 16.79], [7.52, 2.58, 16.7], [9.04, 5.23, 16.75], [13.53, 7.83, 16.7], [10.56, 2.61, 16.62], [12.02, 5.22, 16.72], [9.03, 6.97, 17.99], [6.04, 1.75, 17.96], [7.53, 4.34, 17.93], [12.05, 6.97, 17.95], [9.03, 1.74, 17.92], [10.54, 4.33, 17.93], [6.0, 6.97, 17.93], [2.99, 1.75, 17.93], [4.5, 4.35, 17.96], [9.04, 3.32, 12.01], [1.68, 0.93, 11.63], [6.89, 0.54, 0.73], [4.6, 1.82, 0.78], [2.34, 0.55, 0.77], [9.08, 1.8, 0.66], [9.13, 4.42, 0.78], [6.82, 5.73, 0.87], [4.61, 4.45, 0.83], [11.36, 5.75, 0.78], [12.49, 6.43, 3.03], [10.21, 7.72, 3.06], [7.98, 6.42, 3.06], [5.67, 7.72, 3.04], [10.23, 2.49, 3.05], [7.96, 3.78, 3.04], [5.73, 2.5, 3.03], [3.42, 3.78, 3.05], [4.56, 4.47, 5.31], [11.32, 5.76, 5.32], [9.08, 4.47, 5.32], [6.8, 5.77, 5.32], [2.31, 0.55, 5.31], [9.07, 1.84, 5.34], [6.85, 0.56, 5.31], [4.55, 1.84, 5.31], [5.71, 2.54, 7.51], [3.37, 3.8, 7.58], [10.21, 2.5, 7.67], [7.93, 3.84, 7.6], [7.89, 6.47, 7.59], [5.66, 7.73, 7.65], [12.43, 6.42, 7.6], [10.17, 7.75, 7.58], [6.79, 0.51, 9.88], [4.66, 1.92, 9.66], [8.92, 1.73, 10.01], [9.01, 4.63, 9.88], [6.72, 5.87, 9.82], [4.5, 4.48, 9.74], [11.24, 5.74, 9.86], [4.46, 6.14, 12.2], [9.12, 6.97, 12.18], [5.99, 3.46, 12.18], [3.21, 1.22, 10.49]], "top_of_the_easiest_route_A": [[4.51, 1.83, 22.25], [9.05, 1.76, 21.85], [6.72, 5.64, 22.26], [11.35, 5.63, 22.25], [7.48, 6.09, 19.26], [4.51, 0.9, 19.25], [5.97, 3.5, 19.18], [10.53, 6.09, 19.25], [7.52, 0.87, 19.2], [9.01, 3.48, 19.15], [4.49, 6.07, 19.18], [1.48, 0.88, 19.15], [2.99, 3.49, 19.2], [9.01, 5.1, 20.23], [10.59, 7.89, 20.31], [7.52, 2.63, 20.37], [12.02, 5.24, 20.22], [13.54, 7.84, 20.37], [10.52, 2.62, 20.31], [6.03, 5.24, 20.21], [7.39, 7.9, 20.23], [4.51, 2.61, 20.22], [6.8, 3.04, 22.03], [4.54, 4.38, 22.4], [11.23, 3.02, 22.0], [9.05, 4.55, 21.96], [8.98, 6.95, 22.47], [6.93, 8.21, 21.96], [13.53, 7.01, 22.03], [11.17, 8.22, 22.04], [9.14, 7.04, 0.82], [4.59, 7.04, 0.74], [6.87, 3.1, 0.74], [2.34, 3.1, 0.82], [10.25, 5.07, 3.05], [5.73, 5.07, 3.04], [8.0, 1.15, 3.02], [3.48, 1.15, 3.05], [2.35, 3.1, 5.31], [6.86, 3.1, 5.29], [4.59, 7.03, 5.29], [9.12, 7.03, 5.29], [3.47, 1.15, 7.57], [8.01, 1.16, 7.57], [5.74, 5.07, 7.5], [10.23, 5.07, 7.53], [9.13, 7.03, 9.66], [4.57, 6.99, 9.82], [6.88, 3.12, 9.82], [2.18, 3.12, 9.86], [4.66, 2.69, 13.21], [5.8, 5.12, 12.98], [7.64, 7.79, 13.05], [7.37, 2.71, 13.11], [9.04, 5.33, 13.04], [10.4, 7.77, 13.2], [10.6, 2.69, 13.06], [12.16, 5.33, 13.17], [13.56, 7.68, 13.09], [3.05, 1.8, 14.13], [4.47, 4.34, 14.4], [6.1, 7.02, 14.26], [6.03, 1.67, 14.23], [7.58, 4.42, 14.3], [9.0, 6.96, 14.51], [8.98, 1.74, 14.14], [10.61, 4.39, 14.1], [11.99, 7.02, 14.24], [4.51, 0.9, 15.54], [6.03, 3.51, 15.55], [7.49, 6.09, 15.56], [7.52, 0.88, 15.49], [9.02, 3.5, 15.47], [10.55, 6.09, 15.53], [1.51, 0.88, 15.46], [2.99, 3.49, 15.49], [4.52, 6.11, 15.54], [7.52, 7.83, 16.74], [4.51, 2.6, 16.74], [6.05, 5.26, 16.72], [10.53, 7.85, 16.79], [7.5, 2.6, 16.71], [9.02, 5.24, 16.75], [13.51, 7.85, 16.7], [10.54, 2.63, 16.64], [12.01, 5.24, 16.73], [9.02, 6.97, 17.98], [6.03, 1.75, 17.95], [7.52, 4.35, 17.93], [12.04, 6.98, 17.95], [9.02, 1.74, 17.93], [10.53, 4.34, 17.93], [5.99, 6.98, 17.93], [2.99, 1.76, 17.93], [4.5, 4.36, 17.96], [8.98, 3.42, 12.02], [1.46, 0.95, 12.04], [6.91, 0.52, 0.72], [4.62, 1.8, 0.78], [2.35, 0.53, 0.78], [9.1, 1.79, 0.66], [9.15, 4.4, 0.78], [6.84, 5.71, 0.87], [4.63, 4.43, 0.83], [11.37, 5.73, 0.78], [12.52, 6.39, 3.03], [10.24, 7.68, 3.06], [8.01, 6.39, 3.06], [5.71, 7.68, 3.04], [10.26, 2.46, 3.05], [7.98, 3.75, 3.04], [5.76, 2.46, 3.03], [3.45, 3.75, 3.05], [4.6, 4.41, 5.32], [11.37, 5.72, 5.32], [9.12, 4.42, 5.31], [6.84, 5.71, 5.32], [2.36, 0.5, 5.32], [9.11, 1.8, 5.31], [6.89, 0.51, 5.31], [4.6, 1.8, 5.33], [5.72, 2.51, 7.64], [3.44, 3.76, 7.68], [10.24, 2.45, 7.58], [7.99, 3.75, 7.6], [7.97, 6.36, 7.54], [5.7, 7.67, 7.59], [12.53, 6.33, 7.62], [10.26, 7.69, 7.54], [6.89, 0.43, 9.82], [2.4, 0.32, 9.82], [9.01, 1.69, 10.02], [9.05, 4.58, 9.83], [6.77, 5.66, 9.77], [4.77, 1.66, 9.84], [11.37, 5.69, 9.84], [4.42, 6.07, 12.16], [9.13, 7.04, 12.09], [5.92, 3.44, 12.16], [3.73, 2.77, 10.81]]}, "run_times": ["search for forms and paths on the learned potential PET-MAD (140 atoms): 4,772 s on 16 vCPUs (Intel Xeon).", "r²SCAN relaxations of forms, paths and saddles in the DFT code, 17 runs (140 atoms): 10 to 245 s each on one H100.", "force constants on the learned potential PET-MAD, from which DFT's optimiser starts, 12 runs (140 atoms): 38 to 334 s each on 8 vCPUs (AMD EPYC, Intel Xeon).", "search for forms and paths on the learned potential PET-MAD, 20 runs (80 to 140 atoms): 3 to 1,228 s each on 8 vCPUs (AMD EPYC, Intel Xeon).", "r²SCAN single point, with a search for lower electronic states, in the DFT code, 7 runs (140 to 432 atoms): 40 to 104 s each on one H100.", "PBEsol stresses of the perfect crystal, for its lattice, in the DFT code (3 atoms): 20 s on 16 vCPUs (AMD EPYC).", "PBEsol single point, with a search for lower electronic states, in the DFT code, 5 runs (140 to 432 atoms): 22 to 59 s each on one H100.", "RPBE stresses of the perfect crystal, for its lattice, in the DFT code (3 atoms): 19 s on 16 vCPUs (AMD EPYC).", "RPBE single point, with a search for lower electronic states, in the DFT code, 5 runs (140 to 432 atoms): 23 to 37 s each on one H100.", "r²SCAN single point, with a search for lower electronic states, in the DFT code (141 atoms): 39 s on one H200.", "PBEsol single point, with a search for lower electronic states, in the DFT code (141 atoms): 22 s on one H200.", "RPBE single point, with a search for lower electronic states, in the DFT code (141 atoms): 22 s on one H200.", "r²SCAN relaxations of forms, paths and saddles in the DFT code, 8 runs (80 atoms): 73 to 602 s each on 8 vCPUs (AMD EPYC 9755).", "r²SCAN single point, with a search for lower electronic states, in the DFT code, 8 runs (80 to 81 atoms): 231 to 525 s each on 8 vCPUs (AMD EPYC, AMD EPYC 9755).", "PBEsol single point, with a search for lower electronic states, in the DFT code, 5 runs (80 to 81 atoms): 141 to 178 s each on 8 vCPUs (AMD EPYC, AMD EPYC 9755).", "RPBE single point, with a search for lower electronic states, in the DFT code, 5 runs (80 to 81 atoms): 181 to 229 s each on 8 vCPUs (AMD EPYC, AMD EPYC 9755).", "r²SCAN relaxation (80 atoms): 81 s on 8 vCPUs (AMD EPYC 9755).", "rev-vdW-DF2 stresses of the perfect crystal, for its lattice, in the DFT code (3 atoms): 36 s on 16 vCPUs (Intel Xeon).", "rev-vdW-DF2 single point, with a search for lower electronic states, in the DFT code, 2 runs (80 to 81 atoms): 119 to 184 s each on 8 vCPUs (AMD EPYC, AMD EPYC 9755).", "r²SCAN relaxation (431 atoms): 20 s on one H100.", "rev-vdW-DF2 single point, with a search for lower electronic states, in the DFT code, 2 runs (431 to 432 atoms): 34 s each on one H100."]}